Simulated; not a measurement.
{"formula": "Ba2SrWO6", "space_group": "Pn-3", "property": "orbital make-up of the electronic states", "method": {"name": "r²SCAN, with Löwdin's projections of the states", "program": "our DFT code", "known_error": "In our tests on 61 crystals, our DFT code and VASP agreed within 0.05 eV on a centre and 1 point on a share nine times in ten, but another choice of orbitals often changes a share by 10 to 60% of itself, and typically moves a centre by 0.1 eV, or by 0.3 for an early metal's d and 0.7 for a metal's p."}, "notes": ["Our DFT code projects the states on free atoms' orbitals, made orthogonal by Löwdin's method, and our own script averages over energy, so counts and shares are approximate.", "A shell's centre is the mean energy of the middle 80% of its filled states, over all its element's atoms, and its marks are the means around their 10% and 90% points. Its count includes its share of the bonds, so a formally empty shell has one too.", "What a shell has below the lowest energy that is counted, as in the 2s bands of N, O and F, is left out, so its count can be short.", "Energies are from the valence-band top, and states are counted down to −12 eV, or −17 for Ba 5p. A shell may have gaps between its marks, so its centre is a mean and needn't be a level. Weight in a distant band can pull a mark far out, and the centre too.", "The shares of the highest filled and the lowest empty state are means over any states that are degenerate with them. Those within 0.3 eV can differ, since a flatter band nearby can outweigh that state.", "The rest of the states lies in shells that aren't named, such as most elements' outer s, or in no orbital, as between the atoms. Most metals' empty p shells aren't projected on, so their neighbours' counts and shares take in part of that weight.", "The empty d shells of Ba and Sr are projected on for the shares, and not for the counts.", "The d shells of Ba and Sr are wide enough to take in part of the neighbours' states, so their weight in the filled states can be too high.", "These states are calculated without spin–orbit coupling, which would split Ba 5p and W 5d.", "The remaining notes are on the crystal's structure and ground state.", "In a wide-gap oxide of Ti, V, Nb, Ta, Mo or W, the gap in r²SCAN is typically 0 to 15% below the measured edge of absorption, by our tests."], "structure": {"origin_choice": 2, "cell": {"a": 8.601}, "sites": [["Ba", "2a", 0.25, 0.25, 0.25], ["Ba", "6d", 0.25, 0.75, 0.75], ["Sr", "4b", 0, 0, 0], ["W", "4c", 0.5, 0.5, 0.5], ["O", "24h", 0.0232, 0.5261, 0.7787]], "relaxed_in": "r²SCAN", "starting_structure": "a calculated one from the Materials Project"}, "values": {"filled_shells": {"Ba 5p": {"electrons_per_atom": 5.9, "centre_eV": -10.93, "lower_mark_eV": -11.2, "upper_mark_eV": -10.5}, "W 5d": {"electrons_per_atom": 3.0, "centre_eV": -3.74, "lower_mark_eV": -4.1, "upper_mark_eV": -3.4}, "O 2p": {"electrons_per_atom": 5.1, "centre_eV": -1.69, "lower_mark_eV": -3.9, "upper_mark_eV": -0.3}}, "shares_within_0.3_eV_of_the_valence_band_top_percent": {"O 2p": 95, "Ba 5d": 2, "the rest": 2}, "shares_within_0.3_eV_of_the_conduction_band_bottom_percent": {"W 5d": 60, "O 2p": 12, "Ba 5d": 12, "Sr 4d": 12, "the rest": 3}, "shares_of_the_highest_filled_state_percent": {"O 2p": 98, "the rest": 2}, "shares_of_the_lowest_empty_state_percent": {"W 5d": 62, "Sr 4d": 14, "Ba 5d": 13, "O 2p": 8, "the rest": 3}}, "ground_state": {"method": "r²SCAN", "program": "our DFT code", "energy_above_hull_meV_per_atom": 12, "magnetic_order": "none"}, "notes_on_the_results": {"notes": ["The highest energy at which Ba 5p holds most of the states is −10.67 eV, and the next band begins 6.35 eV above that.", "The remaining notes are on the crystal's structure and ground state.", "The crystal lies 12 meV per atom above another structure of this formula, one from the Materials Project in space group C2/m."]}, "run_times": {"this_property": ["Our DFT code, r²SCAN single point with density of states, 2 runs (40 atoms, 3×3×3 k-mesh, 7×7×7 k-mesh for the density of states): 68 to 72 s each on 16 vCPUs (Intel Xeon).", "Of these, the runs added for the analysis of the shells (methods run: r²SCAN) used 18 vCPU-minutes.", "Of these, the runs added for the analysis of the band edges (methods run: r²SCAN) used 19 vCPU-minutes.", "A calculation may also rest on runs that weren't added for it."]}}